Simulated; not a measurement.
{"formula": "KAuP2", "space_group": "C2/c", "property": "refractive index and optical absorption", "method": {"name": "r²SCAN by independent particles, moved to HSE06's gap, without excitons, local fields, phonons or spin–orbit coupling", "program": "dft", "known_error": "In our tests on 54 crystals with direct gaps over 1.2 eV, it missed the refractive index measured below the gap by 3% on average, while Abbe numbers were about a quarter too high, and absorption near the edge was often only half the measured."}, "notes": ["If p, d or f levels of Au form a band edge, spin–orbit coupling mixes them, which can brighten a weak or forbidden transition, though not one that parity forbids, and can shrink the spread between polarisations.", "Coordinates of k are in the reciprocal axes of the conventional cell."], "caution": "Some of these results are doubtful; see the notes after them.", "structure": {"cell": {"a": 6.522, "b": 12.421, "c": 5.799, "beta": 124.48}, "sites": [["K", "4e", 0, 0.185, 0.25], ["Au", "4e", 0, 0.9277, 0.25], ["P", "8f", 0.0592, 0.4195, 0.9694]], "relaxed_in": "r²SCAN", "starting_structure": "a guess, made by putting other elements into another crystal's structure, and relaxing or resizing it with learned potentials"}, "values": {"refractive_index_at_long_wavelengths": 2.78, "electronic_permittivity": 7.71, "refractive_index_at_589_nm": 3.14, "refractive_index_at_589_nm_by_polarisation": {"along b": 2.64, "at 24° from c": 3.07, "at 58° from a": 3.64}, "birefringence_at_long_wavelengths": 0.685, "birefringence_at_589_nm": 0.999, "abbe_number": null, "onset_of_direct_absorption_at_1_per_μm_eV": 1.63, "onset_above_band_gap_eV": 0.77, "onset_of_direct_absorption_at_10_per_μm_eV": 2.74, "direct_absorption_at_589_nm_per_μm": 3.4, "efficiency_of_an_ideal_solar_cell_0.5_μm_thick_by_direct_absorption_percent": 12.3}, "ground_state": {"method": "r²SCAN", "program": "dft", "energy_above_hull_meV_per_atom": 12, "magnetic_order": "none"}, "notes_on_the_results": {"notes": ["Every transition is moved up by 0.44 eV, which makes the least direct gap 1.55 eV, as in HSE06. The band gap in HSE06 is 0.86 eV, and without phonons nothing is absorbed between the two.", "The transition across r²SCAN's least direct gap, at the zone-boundary point k = (0.5, 0.5, 0), is weak: its Kane energy 2|p|²/m is 0.17 eV, as a mean over polarisations. The first transition at that point whose mean Kane energy is 1 eV or more lies 1.71 eV higher.", "Some polarisation reaches 1 per μm at 1.59 eV, and at 2.04 eV all of them do, a spread of 0.45 eV. The first polarisation lies at 16° from c and the last along b, 90° apart.", "Up to 9 eV, the mean ε₂, smoothed by 0.1 eV, has peaks of 9.4 at 3.8 eV, 11 at 4.5 eV and 8.8 at 6.1 eV.", "Light of 589 nm lies above the direct gap, so the index there is the real part of a complex one, which we haven't tested and which can change fast with the wavelength. The mean index rises by 0.2384 from 656 to 486 nm, for an Abbe number of 9.0, which doesn't count, since the crystal absorbs at or near those wavelengths.", "Sunlight (AM1.5G) offers 52.1 mA/cm² above the band gap of 0.86 eV, of which a film 500 nm thick on a mirror, with no reflection at its front, absorbs 24.0 by direct transitions. With only the radiative loss of a perfect absorber with that gap, a film's efficiency would be 12.3%. With so indirect a gap a real film also absorbs with a phonon's help, as silicon does, and could be far more efficient.", "The onsets share the error of HSE06's gap. In our tests on 27 semiconductors to which it gave under 1 eV, HSE06 missed the measured gap by 0.2 eV on average.", "The remaining notes are on the crystal's structure and ground state.", "In r²SCAN, a gap as narrow as this crystal's is often half the real one, or less."]}, "run_times": {"this_property": ["HSE06 single point with band energies (8 atoms, 90 k-points, bands at 6 k-points): 20 s on 16 vCPUs (Intel Xeon).", "r²SCAN single point with independent-particle optics (8 atoms, 162 k-points, 75 bands, k·p interpolation between the k-points): 54 s on 4 vCPUs (Intel Xeon).", "r²SCAN single point with independent-particle optics (8 atoms, 162 k-points, 1 k-point for the optics, 13 empty bands): 21 s on 4 vCPUs (Intel Xeon).", "Together these used 10 vCPU-minutes."]}}